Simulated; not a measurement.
{"formula": "Ba6SbB3S12", "space_group": "P2_1/c", "property": "the band gap in LAK, TASK, mTASK or HLE17, semilocal stand-ins for a hybrid", "method": {"name": "a meta-GGA made for gaps, starting from the crystal as relaxed in r²SCAN+rVV10", "program": "VASP 6.6.1", "settings": {"functional": "mTASK"}, "run_in": "mTASK", "in_general": "Each meta-GGA is self-consistent on the ground state's structure and magnetic order, without spin–orbit coupling. Against measured gaps, our mean signed errors for s–p semiconductors and for insulators over 4.5 eV were: TASK +0.1 and −0.5 eV, mTASK +0.4 and +0.5, LAK −0.2 and −2.4, HLE17 −0.3 and −1.7, and r²SCAN −0.6 and −2.5. All were low for oxides with empty d shells, and TASK averaged −0.7 in oxides and fluorides. VASP gives the levels, and our own scripts find the band edges. Any check in GPAW calls Libxc through a wrapper of our own for LAK and HLE17, and makes some of its PAW files afresh."}, "structure": {"cell": {"a": 12.895, "b": 21.103, "c": 8.396, "beta": 101.65}, "sites": [["Ba", "4e", 0.0121, 0.1588, 0.3728], ["Ba", "4e", 0.1091, 0.6316, 0.658], ["Ba", "4e", 0.2642, 0.0825, 0.0585], ["Ba", "4e", 0.2694, 0.0129, 0.5495], ["Ba", "4e", 0.3678, 0.6376, 0.4047], ["Ba", "4e", 0.485, 0.6669, 0.9702], ["Sb", "4e", 0.2607, 0.248, 0.2368], ["B", "4e", 0.0568, 0.0056, 0.7688], ["B", "4e", 0.2357, 0.7201, 0.0274], ["B", "4e", 0.471, 0.5315, 0.7335], ["S", "4e", 0.0784, 0.0194, 0.2382], ["S", "4e", 0.0922, 0.0849, 0.71], ["S", "4e", 0.1119, 0.2046, 0.0369], ["S", "4e", 0.1317, 0.7384, 0.3929], ["S", "4e", 0.1654, 0.5483, 0.3458], ["S", "4e", 0.2301, 0.6343, 0.0315], ["S", "4e", 0.2636, 0.1536, 0.4172], ["S", "4e", 0.3359, 0.5566, 0.7295], ["S", "4e", 0.3447, 0.7397, 0.6598], ["S", "4e", 0.4096, 0.2062, 0.1272], ["S", "4e", 0.4344, 0.4113, 0.315], ["S", "4e", 0.4939, 0.5493, 0.2042]], "relaxed_in": "r²SCAN+rVV10", "starting_structure": "a measured one from the Crystallography Open Database"}, "values": {"band_gap_in_mTASK_in_eV": 3.73, "excess_of_the_least_direct_gap_over_the_band_gap_in_mTASK_in_eV": 0.04}, "notes_on_the_results": {"notes": ["Band gap in mTASK, by VASP, on the structure that r²SCAN+rVV10 gave: 3.73 eV, indirect, from a point near k = (0.25, 0, −0.4) to the zone-boundary point k = (0.5, 0, 0). The least direct gap is 3.78 eV, at the zone-boundary point k = (0.5, 0, 0). Here k is in the reciprocal axes of the conventional cell.", "Band gap in r²SCAN+rVV10 itself, by our DFT code in the ground state: 2.81 eV, direct, at a point near k = (0.15, 0, −0.16)."]}, "run_times": {"this_calculation": ["VASP, mTASK ground state and band-edge search (88 atoms, 6 k-points): 4.4 h on 60 vCPUs (AMD EPYC)."]}}